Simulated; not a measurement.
{"formula": "Y3IrAg", "space_group": "Fmmm", "property": "electric field gradients and quadrupole couplings", "method": {"name": "r²SCAN", "program": "dft", "known_error": "These runs use's own PAW data, which differ from the ground state's."}, "notes": ["The gradients are for atoms at rest. Vzz is the tensor's principal value of largest size. A coupling is the size of eQVzz/h, for the isotope's tabulated quadrupole moment Q (Stone, IAEA, INDC(NDS)-0833, 2021). A site's number counts its element's sites in the structure's order.", "Spin–orbit coupling is left out, which can move the gradients at and beside Ir. In our tests it moved some heavy elements' by next to nothing, and Bi's in Bi₂Se₃ by over half."], "caution": "Some of these results are doubtful; see the notes after them.", "values": {"sites": {"Y1": {"Vzz_1e21_V_per_m2": 8.48, "asymmetry": 0.18}, "Y2": {"Vzz_1e21_V_per_m2": 6.78, "asymmetry": 0.28}, "Ir": {"Vzz_1e21_V_per_m2": 6.44, "asymmetry": 0.79, "Vzz_axis": "along c", "isotope": "191Ir", "quadrupole_coupling_size_MHz": 127, "highest_NQR_line_MHz": 69.8}, "Ag": {"Vzz_1e21_V_per_m2": 3.89, "asymmetry": 0.49}}}, "structure": {"cell": {"a": 6.367, "b": 9.654, "c": 15.931}, "sites": [["Y", "8i", 0, 0, 0.1979], ["Y", "16m", 0, 0.1876, 0.3946], ["Ir", "8f", 0.25, 0.25, 0.25], ["Ag", "8g", 0.2079, 0, 0]], "relaxed_in": "r²SCAN", "starting_structure": "a calculated one from the Alexandria database"}, "ground_state": {"method": "r²SCAN", "program": "dft", "energy_above_hull_meV_per_atom": 59, "magnetic_order": "none"}, "notes_on_the_results": {"notes": ["By Löwdin's projections in the DFT code, Ir's d orbitals hold 8.08 electrons, and dxy + dx²−y² − (dxz + dyz)/2 − dz² is −0.01, with z along the axis of Vzz. These counts move charge from anions to cations, so they compare only between sites with like neighbours, and to about 0.03 electron. A positive imbalance makes Vzz more positive, but uneven p orbitals, which aren't counted, often outweigh it.", "The gradient at Ir is less sure than the known error says.", "At Y1, Y2 and Ag, a coarser mesh of k-points may change the gradient by up to a quarter, or by 0.04 × 10²¹ V/m² where it is small.", "The remaining notes are on the crystal's structure and ground state.", "The crystal's relaxation began in space group C2/m with 10 atoms in the primitive cell, and ended within 0.03 Å of the higher symmetry of space group Fmmm."]}, "run_times": {"this_property": ["r²SCAN single point with electric field gradients (10 atoms, 1,620 k-points): 58 s on 16 vCPUs (Intel Xeon).", "r²SCAN single point with electric field gradients on a coarser k-mesh as a check (10 atoms, 768 k-points): 3.9 min on 4 vCPUs (Intel Xeon).", "r²SCAN single point (10 atoms, 400 k-points): 15 s on 16 vCPUs (AMD EPYC).", "Together these used 35 vCPU-minutes."]}}